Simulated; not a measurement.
{"formula": "Ba8Pd2PtIn", "space_group": "P2/m", "property": "orbital make-up of the electronic states", "method": {"name": "r²SCAN, with Löwdin's projections of the states", "program": "our DFT code", "known_error": "In our tests on 61 crystals, our DFT code and VASP agreed within 0.05 eV on a centre and 1 point on a share nine times in ten, but another choice of orbitals often changes a share by 10 to 60% of itself, and typically moves a centre by 0.1 eV, or by 0.3 for an early metal's d and 0.7 for a metal's p."}, "notes": ["Our DFT code projects the states on free atoms' orbitals, made orthogonal by Löwdin's method, and our own script averages over energy, so counts and shares are approximate.", "A shell's centre is the mean energy of the middle 80% of its filled states, over all its element's atoms, and its marks are the means around their 10% and 90% points. Its count includes its share of the bonds, so a formally empty shell has one too.", "Energies are from the Fermi level, and states are counted down to −12 eV, or −17 for Ba 5p, In 5s and In 5p. A shell may have gaps between its marks, so its centre is a mean and needn't be a level. Weight in a distant band can pull a mark far out, and the centre too.", "Densities of states are of both spins, and are converged to about 5%, except beside narrow peaks and in dips. Those at the Fermi level are averaged over about 0.1 eV, so beside a steep edge they take in its tail.", "The rest of the states lies in shells that aren't named, such as most elements' outer s, or in no orbital, as between the atoms. Most metals' empty p shells aren't projected on, so their neighbours' counts and shares take in part of that weight.", "The empty d shell of Ba is projected on for the shares, and not for the counts.", "The d shell of Ba is wide enough to take in part of the neighbours' states, so its weight at the Fermi level can be too high.", "These states are calculated without spin–orbit coupling, which would split Ba 5p, In 5p and Pt 5d."], "structure": {"cell": {"a": 7.646, "b": 9.844, "c": 7.69, "beta": 91.43}, "sites": [["Ba", "2m", 0.2116, 0, 0.8061], ["Ba", "2n", 0.1952, 0.5, 0.8265], ["Ba", "4o", 0.2872, 0.2253, 0.307], ["Pd", "2i", 0, 0.2438, 0], ["Pt", "1g", 0.5, 0, 0.5], ["In", "1h", 0.5, 0.5, 0.5]], "relaxed_in": "r²SCAN", "starting_structure": "a calculated one from the Alexandria database"}, "values": {"filled_shells": {"Ba 5p": {"electrons_per_atom": 6.0, "centre_eV": -14.4, "lower_mark_eV": -14.6, "upper_mark_eV": -14.2}, "Pd 4d": {"electrons_per_atom": 9.7, "centre_eV": -2.82, "lower_mark_eV": -3.0, "upper_mark_eV": -2.7}, "Pt 5d": {"electrons_per_atom": 9.5, "centre_eV": -3.05, "lower_mark_eV": -3.2, "upper_mark_eV": -2.8}, "In 5s": {"electrons_per_atom": 1.8, "centre_eV": -5.11, "lower_mark_eV": -5.2, "upper_mark_eV": -3.3}, "In 5p": {"electrons_per_atom": 3.2, "centre_eV": -0.81, "lower_mark_eV": -3.5, "upper_mark_eV": -0.2}}, "states_at_the_fermi_level_per_eV_per_atom": 0.57, "mean_states_per_eV_per_atom_in_ranges_from_the_fermi_level": {"−1.5 to 0 eV": 0.61, "−0.3 to 0 eV": 0.66, "0 to 0.3 eV": 0.78, "0 to 1.5 eV": 1.34}, "shares_at_the_fermi_level_percent": {"Ba 5d": 59, "In 5p": 16, "Pd 4d": 1, "Pt 5d": 1, "the rest": 24}, "states_at_the_fermi_level_per_eV_per_atom_of_its_element": {"Ba 5d": 0.5, "Pd 4d": 0.03, "Pt 5d": 0.035, "In 5s": 0.034, "In 5p": 1.07}}, "ground_state": {"method": "r²SCAN", "program": "our DFT code", "energy_above_hull_meV_per_atom": 69, "magnetic_order": "none"}, "notes_on_the_results": {"notes": ["Within 1.5 eV of the Fermi level the density of states, per eV and atom and averaged over about 0.1 eV, is highest (2.07) at +1.00 eV. Unaveraged, it is under 0.002, as in a gap or a very light band, from about −1.68 to −1.38 eV."]}, "run_times": {"this_property": ["Our DFT code, r²SCAN single point with density of states, 2 runs (12 atoms, 100 k-points, 567-point k-mesh for the density of states): 67 to 89 s each on 16 vCPUs (AMD EPYC).", "Of these, the runs added for the analysis of the shells (methods run: r²SCAN) used 18 vCPU-minutes.", "Of these, the runs added for the analysis of the Fermi level (methods run: r²SCAN) used 24 vCPU-minutes.", "A calculation may also rest on runs that weren't added for it."]}}